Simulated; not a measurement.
{"formula": "Mn2OF2", "space_group": "C2/c", "property": "Bader charges", "method": {"name": "r²SCAN+U (U = 1.7 eV on Mn), with Bader's analysis of the density", "program": "our DFT code", "known_error": "In our tests on over 100 crystals, our DFT code's and VASP's mean charges of an element differed by 0.01 e in the median, and by about 0.3 e at most, in perchlorates, where our DFT code's match a calculation with all the electrons."}, "notes": ["A Bader charge is not an oxidation state: in a salt it's usually smaller, and in an alloy it also counts how the atoms share the space.", "Our own script averages the atoms' charges, and gives any maximum of the density on a bond between two like atoms of a non-metal or metalloid to those atoms.", "The remaining notes are on the crystal's structure and ground state.", "In our tests on five chlorides and bromides, the gap in r²SCAN with a U was up to 1.5 eV too narrow. We have tested no fluoride, whose gap may be several eV too narrow.", "r²SCAN+U can choose the wrong magnetic order, or give one to a crystal that really has none."], "values": {"mean_charges_e": {"Mn": 1.56, "O": -1.41, "F": -0.86}, "mean_basin_volumes_Å3": {"Mn": 10.6, "O": 14.3, "F": 13.4}}, "structure": {"cell": {"a": 9.642, "b": 5.427, "c": 14.303, "beta": 90.27}, "sites": [["Mn", "8f", 0.0069, 0.0345, 0.1438], ["Mn", "8f", 0.1411, 0.4554, 0.8091], ["Mn", "8f", 0.1486, 0.4906, 0.5229], ["O", "4e", 0, 0.7771, 0.25], ["O", "8f", 0.0212, 0.3699, 0.4113], ["F", "8f", 0.17, 0.1992, 0.2424], ["F", "8f", 0.1696, 0.1664, 0.9215], ["F", "8f", 0.1853, 0.1307, 0.5809]], "relaxed_in": "r²SCAN+U (U = 1.7 eV on Mn)", "starting_structure": "a calculated one from the Materials Project"}, "ground_state": {"method": "r²SCAN+U", "program": "our DFT code", "energy_above_hull_meV_per_atom": 45, "magnetic_order": "antiferromagnetic"}, "run_times": {"this_property": ["Our DFT code, r²SCAN+U single point with Bader charges (30 atoms, 120 k-points, spin-polarised): 2.9 min on 16 vCPUs (Intel Xeon)."]}}